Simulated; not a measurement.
{"material": "amorphous Nb₀.₉Hf₀.₁O₂.₄₅ on Ge", "family": "amorphous insulators on silicon, germanium and other cubic channels", "design": {"channel": "Ge", "host": "Nb", "guest": "Hf", "share": 0.1, "nitrogen": 0}, "what": "one periodic stack of amorphous Nb₀.₉Hf₀.₁O₂.₄₅ and Ge(001), with two interfaces", "formula": "Hf4Nb32Ge88O104", "method": "A stack is periodic, with two abrupt interfaces on Ge(001), and has no native oxide, interlayer, hydrogen or fixed charge. The insulator has just enough extra anions to take the electrons of the faces' cut bonds. The insulator was melted and quenched between the faces by the learned potential PET-MAD, with every mass set to 25 u, under restraints that keep the channel whole, its back bonds free of anions, the anions apart and the film unpolarised. Then r²SCAN relaxed it for up to about eight steps at one k-point, with the channel's inner planes held, and lined up the two sides by the potentials at their atoms. The insulator's edges are medians over 6 cells of the glass alone, which PET-MAD quenched and r²SCAN relaxed. They are from PBE0 with 1/ε∞ of exact exchange, in one snapshot of PET-MAD's zero-point and 300 K vibrations. The channel's edges are HSE06's at r²SCAN's lattice, with the valence edge raised as spin–orbit coupling raises r²SCAN's. The code is our DFT code, but for the channel's lattice and spin–orbit shift and the glass's ε∞, which are VASP's.", "check_against_measurements": {"summary": "This method failed its check, against internal photoemission from one group on 12 channels and photoemission from seven groups on silicon. Between channels, a change in the insulator's conduction edge over the channel's valence edge was 0.68 eV off (root mean square), where 0.5 was allowed and predicting no change gives 0.70. A change of insulator was 0.69 eV off for electrons, against 0.64, and 0.87 for holes, against 0.92. Without silica, both were about twice as far off as predicting no change. Against internal photoemission, the conduction edges of insulators other than silica lay 0.5 eV too low on silicon, on average, and 0.5 eV too high on germanium. Barriers for holes were 0.7 eV too high on average, and Al₂O₃'s and HfO₂'s on silicon 0.9 to 2.3 eV too high. Nine of the alloy channels weren't compared, SiGe among them. The channel's gap, which the barrier for electrons subtracts, is unchecked, as are the density, the permittivity and the bonds.", "properties": {}}, "caveats": ["The potential feels no long-range field, and it sets where the ions near the interface end up, and so the interface's dipole. Melting eight pairs again in r²SCAN moved their mean barriers by up to 0.7 eV, and the standard errors leave that out.", "A stack has a gap if r²SCAN gives it over 0.3 eV at its one k-point. The others are averaged in, and the mean is unsound if they are the majority.", "By our own rule, a cell is partly crystallised if its cations' strongest Bragg peak is over half a perfect crystal's. Glassy ones have 0.15 to 0.4 of it, and some lie between.", "The hybrid's gaps of these glasses can miss those of real films by about 2 eV either way. Silica's is 9.9 eV against a measured 8.9 (Afanas'ev and Stesmans, 2000)."], "this_stack": {"electron_barrier_ev": 1.612, "hole_barrier_ev": 3.122, "r2scan_gap_at_one_k_point_ev": 0.546}, "mean_of_all_stacks": {"electron_barrier_ev": 1.353, "hole_barrier_ev": 3.382, "percent_with_a_gap": 100.0}, "partly_crystallised": false, "strongest_bragg_peak_of_the_cations": 0.196, "mean_atom_of_the_channel_faces": {"bonds_to_insulator_anions": 2.0, "bonds_to_insulator_cations": 0.0, "bonds_along_the_face": 0.0, "share_with_under_four_bonds": 0.062}, "largest_force_left_ev_angstrom": 0.351, "quench_ps": 13.8, "structure_from_learned_potential": {"lattice_angstrom": [[11.361, 0.0, 0.0], [0.0, 11.361, 0.0], [0.0, 0.0, 41.149]], "sites_fractional": [["Ge", 0.9914, 0.9858, 0.3542], ["Ge", 0.2809, 0.2751, 0.346], ["Ge", 0.0382, 0.5572, 0.3487], ["Ge", 0.2533, 0.7552, 0.3398], ["Ge", 0.4664, 0.9588, 0.3545], ["Ge", 0.7384, 0.2471, 0.3449], ["Ge", 0.5043, 0.4688, 0.3456], ["Ge", 0.7828, 0.7678, 0.3455], ["Ge", 0.1277, 0.3877, 0.3152], ["Ge", 0.3797, 0.1154, 0.3144], ["Ge", 0.1193, 0.8853, 0.3106], ["Ge", 0.3875, 0.619, 0.3125], ["Ge", 0.6271, 0.3669, 0.3065], ["Ge", 0.8796, 0.1214, 0.3147], ["Ge", 0.6229, 0.8744, 0.3157], ["Ge", 0.8899, 0.6344, 0.3086], ["Ge", 0.0008, 0.2535, 0.2797], ["Ge", 0.2508, 0.0034, 0.2773], ["Ge", 0.0067, 0.7574, 0.2744], ["Ge", 0.2537, 0.5019, 0.2775], ["Ge", 0.4961, 0.2423, 0.2761], ["Ge", 0.7483, 0.0019, 0.2789], ["Ge", 0.5052, 0.7503, 0.278], ["Ge", 0.755, 0.5034, 0.2767], ["Ge", 0.125, 0.125, 0.2416], ["Ge", 0.375, 0.375, 0.2416], ["Ge", 0.125, 0.625, 0.2416], ["Ge", 0.375, 0.875, 0.2416], ["Ge", 0.625, 0.125, 0.2416], ["Ge", 0.875, 0.375, 0.2416], ["Ge", 0.625, 0.625, 0.2416], ["Ge", 0.875, 0.875, 0.2416], ["Ge", 0.0, 0.0, 0.2071], ["Ge", 0.25, 0.25, 0.2071], ["Ge", 0.0, 0.5, 0.2071], ["Ge", 0.25, 0.75, 0.2071], ["Ge", 0.5, 0.0, 0.2071], ["Ge", 0.75, 0.25, 0.2071], ["Ge", 0.5, 0.5, 0.2071], ["Ge", 0.75, 0.75, 0.2071], ["Ge", 0.125, 0.375, 0.1726], ["Ge", 0.375, 0.125, 0.1726], ["Ge", 0.125, 0.875, 0.1726], ["Ge", 0.375, 0.625, 0.1726], ["Ge", 0.625, 0.375, 0.1726], ["Ge", 0.875, 0.125, 0.1726], ["Ge", 0.625, 0.875, 0.1726], ["Ge", 0.875, 0.625, 0.1726], ["Ge", 0.0, 0.25, 0.138], ["Ge", 0.25, 0.0, 0.138], ["Ge", 0.0, 0.75, 0.138], ["Ge", 0.25, 0.5, 0.138], ["Ge", 0.5, 0.25, 0.138], ["Ge", 0.75, 0.0, 0.138], ["Ge", 0.5, 0.75, 0.138], ["Ge", 0.75, 0.5, 0.138], ["Ge", 0.125, 0.125, 0.1035], ["Ge", 0.375, 0.375, 0.1035], ["Ge", 0.125, 0.625, 0.1035], ["Ge", 0.375, 0.875, 0.1035], ["Ge", 0.625, 0.125, 0.1035], ["Ge", 0.875, 0.375, 0.1035], ["Ge", 0.625, 0.625, 0.1035], ["Ge", 0.875, 0.875, 0.1035], ["Ge", 0.0044, 0.0022, 0.0672], ["Ge", 0.2552, 0.2438, 0.0699], ["Ge", 0.0067, 0.494, 0.0713], ["Ge", 0.2518, 0.7476, 0.0688], ["Ge", 0.4948, 0.0093, 0.0694], ["Ge", 0.7568, 0.2437, 0.0669], ["Ge", 0.5092, 0.4967, 0.0685], ["Ge", 0.7458, 0.7504, 0.0702], ["Ge", 0.1353, 0.3754, 0.0372], ["Ge", 0.3497, 0.1043, 0.0328], ["Ge", 0.1357, 0.8772, 0.0331], ["Ge", 0.3851, 0.6269, 0.036], ["Ge", 0.6391, 0.3764, 0.0322], ["Ge", 0.8799, 0.1161, 0.0293], ["Ge", 0.6373, 0.896, 0.0382], ["Ge", 0.8703, 0.6099, 0.0411], ["Ge", 0.0035, 0.2687, 0.0011], ["Ge", 0.2606, 0.9039, 0.9829], ["Ge", 0.9901, 0.7402, 0.0109], ["Ge", 0.2874, 0.4754, 0.003], ["Ge", 0.4873, 0.2475, 0.0094], ["Ge", 0.7909, 0.9477, 0.9931], ["Ge", 0.5036, 0.7748, 0.008], ["Ge", 0.7954, 0.4792, 0.9967], ["Nb", 0.9091, 0.4456, 0.9135], ["O", 0.3165, 0.4345, 0.7726], ["O", 0.5596, 0.5933, 0.865], ["O", 0.2208, 0.8073, 0.8276], ["O", 0.095, 0.0861, 0.8364], ["Nb", 0.7741, 0.0707, 0.4883], ["O", 0.4898, 0.0622, 0.9047], ["O", 0.8996, 0.37, 0.9836], ["Nb", 0.7967, 0.4696, 0.7687], ["O", 0.8571, 0.8032, 0.994], ["Nb", 0.8531, 0.1347, 0.7911], ["O", 0.9025, 0.0529, 0.8898], ["Nb", 0.7846, 0.1972, 0.8744], ["O", 0.2592, 0.5121, 0.9616], ["O", 0.6724, 0.473, 0.8037], ["O", 0.5703, 0.1431, 0.983], ["O", 0.1333, 0.4934, 0.7216], ["O", 0.413, 0.8718, 0.9843], ["O", 0.5098, 0.0037, 0.3934], ["O", 0.8782, 0.8772, 0.3613], ["Nb", 0.9034, 0.2297, 0.5546], ["O", 0.2557, 0.6945, 0.7562], ["Hf", 0.595, 0.4431, 0.8439], ["Nb", 0.5532, 0.1669, 0.9381], ["O", 0.977, 0.4667, 0.6218], ["O", 0.6442, 0.0611, 0.4543], ["O", 0.5651, 0.3285, 0.9389], ["O", 0.716, 0.2489, 0.4218], ["O", 0.7198, 0.4468, 0.7287], ["O", 0.2822, 0.2323, 0.8225], ["O", 0.4398, 0.8347, 0.8868], ["O", 0.8498, 0.2927, 0.9139], ["O", 0.0331, 0.6492, 0.8505], ["O", 0.1826, 0.4049, 0.5057], ["O", 0.2232, 0.0016, 0.782], ["Nb", 0.4127, 0.0233, 0.7836], ["O", 0.0417, 0.6356, 0.9825], ["O", 0.9809, 0.4085, 0.874], ["Nb", 0.3968, 0.3928, 0.934], ["O", 0.4605, 0.2194, 0.428], ["O", 0.9444, 0.5407, 0.382], ["O", 0.837, 0.5854, 0.8931], ["O", 0.014, 0.8638, 0.8711], ["O", 0.8664, 0.2109, 0.8366], ["O", 0.9686, 0.3777, 0.4686], ["O", 0.9954, 0.1156, 0.7733], ["Nb", 0.7149, 0.7143, 0.9501], ["O", 0.4423, 0.376, 0.8291], ["O", 0.9445, 0.2261, 0.6012], ["O", 0.1519, 0.658, 0.3614], ["O", 0.8316, 0.9325, 0.4902], ["Nb", 0.203, 0.5411, 0.7593], ["O", 0.7449, 0.0552, 0.7635], ["O", 0.4029, 0.0122, 0.8343], ["O", 0.9148, 0.4346, 0.6893], ["O", 0.0503, 0.6972, 0.9099], ["O", 0.9005, 0.5032, 0.8165], ["Nb", 0.73, 0.919, 0.8375], ["O", 0.3964, 0.3686, 0.3612], ["O", 0.7853, 0.3085, 0.6526], ["O", 0.3513, 0.8518, 0.3626], ["O", 0.8548, 0.9877, 0.8153], ["Nb", 0.8959, 0.7357, 0.881], ["O", 0.6111, 0.691, 0.9861], ["O", 0.6104, 0.7067, 0.9194], ["O", 0.6911, 0.0706, 0.8586], ["O", 0.694, 0.8998, 0.9583], ["O", 0.2825, 0.1433, 0.8842], ["Nb", 0.9517, 0.333, 0.6381], ["Nb", 0.7737, 0.5122, 0.3883], ["Hf", 0.1761, 0.7376, 0.8721], ["O", 0.5305, 0.3243, 0.7554], ["Hf", 0.9452, 0.6792, 0.8026], ["O", 0.2401, 0.0227, 0.9559], ["O", 0.8951, 0.0026, 0.959], ["O", 0.289, 0.419, 0.4281], ["Nb", 0.3063, 0.3055, 0.8632], ["O", 0.1329, 0.2647, 0.7446], ["O", 0.2332, 0.2197, 0.3841], ["Nb", 0.1436, 0.6364, 0.9446], ["O", 0.8067, 0.3675, 0.365], ["O", 0.0848, 0.1305, 0.9112], ["O", 0.4408, 0.3501, 0.8886], ["O", 0.6044, 0.8964, 0.8145], ["O", 0.0381, 0.2133, 0.5272], ["O", 0.7776, 0.48, 0.4314], ["O", 0.2681, 0.6754, 0.9125], ["O", 0.1948, 0.214, 0.4586], ["O", 0.0516, 0.7982, 0.7811], ["Nb", 0.4194, 0.3014, 0.7859], ["Nb", 0.7838, 0.3303, 0.6977], ["O", 0.7852, 0.5509, 0.9575], ["O", 0.7537, 0.2671, 0.778], ["Nb", 0.0451, 0.4472, 0.8327], ["Nb", 0.0395, 0.3421, 0.7137], ["Nb", 0.2094, 0.175, 0.9374], ["O", 0.8339, 0.6324, 0.7684], ["O", 0.9003, 0.2335, 0.7152], ["Nb", 0.8099, 0.9687, 0.9218], ["O", 0.6046, 0.4922, 0.3774], ["O", 0.8562, 0.3693, 0.5488], ["Nb", 0.6261, 0.1679, 0.7527], ["Nb", 0.81, 0.326, 0.4557], ["O", 0.3913, 0.864, 0.7791], ["O", 0.8786, 0.1625, 0.4645], ["O", 0.4454, 0.5426, 0.9241], ["O", 0.716, 0.3226, 0.4881], ["O", 0.7067, 0.1068, 0.9226], ["O", 0.8572, 0.7901, 0.9279], ["O", 0.1147, 0.2342, 0.9712], ["Nb", 0.5948, 0.1364, 0.4156], ["O", 0.5219, 0.1627, 0.7979], ["O", 0.2457, 0.3363, 0.9171], ["O", 0.9387, 0.4103, 0.7555], ["O", 0.7898, 0.1277, 0.5331], ["O", 0.5109, 0.042, 0.747], ["Nb", 0.078, 0.0224, 0.875], ["Nb", 0.215, 0.8318, 0.7849], ["O", 0.3831, 0.2025, 0.9455], ["O", 0.7614, 0.8598, 0.8828], ["O", 0.219, 0.9205, 0.8851], ["Nb", 0.3807, 0.9898, 0.877], ["Nb", 0.0942, 0.2999, 0.4896], ["O", 0.1983, 0.7793, 0.9645], ["Nb", 0.4399, 0.6656, 0.8893], ["O", 0.0681, 0.3144, 0.8102], ["O", 0.6417, 0.1614, 0.3683], ["O", 0.0426, 0.4827, 0.9352], ["O", 0.7474, 0.6779, 0.3788], ["O", 0.3297, 0.6464, 0.8574], ["O", 0.2045, 0.4286, 0.8563], ["Hf", 0.1559, 0.176, 0.7868], ["O", 0.6817, 0.3227, 0.8691], ["O", 0.1035, 0.5615, 0.7955], ["O", 0.8334, 0.7559, 0.8355], ["O", 0.0778, 0.294, 0.6709], ["O", 0.6596, 0.2111, 0.7108], ["Nb", 0.296, 0.2701, 0.4254], ["O", 0.3294, 0.1752, 0.7663], ["O", 0.4026, 0.3723, 0.9873]]}, "structure_after_r2scan": {"lattice_angstrom": [[11.361, 0.0, 0.0], [0.0, 11.361, 0.0], [0.0, 0.0, 41.149]], "sites_fractional": [["Ge", 0.9848, 0.9863, 0.36], ["Ge", 0.2735, 0.2766, 0.3452], ["Ge", 0.0302, 0.5587, 0.3476], ["Ge", 0.2465, 0.7576, 0.3381], ["Ge", 0.4586, 0.9619, 0.3527], ["Ge", 0.7375, 0.2477, 0.3445], ["Ge", 0.5005, 0.4691, 0.343], ["Ge", 0.7762, 0.7696, 0.3439], ["Ge", 0.1228, 0.3887, 0.3147], ["Ge", 0.372, 0.1171, 0.314], ["Ge", 0.1085, 0.8949, 0.3105], ["Ge", 0.3834, 0.6208, 0.3106], ["Ge", 0.6263, 0.365, 0.3045], ["Ge", 0.8819, 0.121, 0.3138], ["Ge", 0.6179, 0.8778, 0.3151], ["Ge", 0.8845, 0.6361, 0.3077], ["Ge", 1.0, 0.2531, 0.2789], ["Ge", 0.2488, 0.0013, 0.2766], ["Ge", 0.0066, 0.758, 0.2746], ["Ge", 0.2507, 0.5, 0.2772], ["Ge", 0.4927, 0.2394, 0.2759], ["Ge", 0.7488, 0.0026, 0.279], ["Ge", 0.5047, 0.7515, 0.2773], ["Ge", 0.7545, 0.5027, 0.2761], ["Ge", 0.125, 0.125, 0.2416], ["Ge", 0.375, 0.375, 0.2416], ["Ge", 0.125, 0.625, 0.2416], ["Ge", 0.375, 0.875, 0.2416], ["Ge", 0.625, 0.125, 0.2416], ["Ge", 0.875, 0.375, 0.2416], ["Ge", 0.625, 0.625, 0.2416], ["Ge", 0.875, 0.875, 0.2416], ["Ge", 0.0, 0.0, 0.2071], ["Ge", 0.25, 0.25, 0.2071], ["Ge", 0.0, 0.5, 0.2071], ["Ge", 0.25, 0.75, 0.2071], ["Ge", 0.5, 0.0, 0.2071], ["Ge", 0.75, 0.25, 0.2071], ["Ge", 0.5, 0.5, 0.2071], ["Ge", 0.75, 0.75, 0.2071], ["Ge", 0.125, 0.375, 0.1726], ["Ge", 0.375, 0.125, 0.1726], ["Ge", 0.125, 0.875, 0.1726], ["Ge", 0.375, 0.625, 0.1726], ["Ge", 0.625, 0.375, 0.1726], ["Ge", 0.875, 0.125, 0.1726], ["Ge", 0.625, 0.875, 0.1726], ["Ge", 0.875, 0.625, 0.1726], ["Ge", 0.0, 0.25, 0.138], ["Ge", 0.25, 0.0, 0.138], ["Ge", 0.0, 0.75, 0.138], ["Ge", 0.25, 0.5, 0.138], ["Ge", 0.5, 0.25, 0.138], ["Ge", 0.75, 0.0, 0.138], ["Ge", 0.5, 0.75, 0.138], ["Ge", 0.75, 0.5, 0.138], ["Ge", 0.125, 0.125, 0.1035], ["Ge", 0.375, 0.375, 0.1035], ["Ge", 0.125, 0.625, 0.1035], ["Ge", 0.375, 0.875, 0.1035], ["Ge", 0.625, 0.125, 0.1035], ["Ge", 0.875, 0.375, 0.1035], ["Ge", 0.625, 0.625, 0.1035], ["Ge", 0.875, 0.875, 0.1035], ["Ge", 0.0042, 0.0009, 0.0671], ["Ge", 0.2524, 0.2451, 0.07], ["Ge", 0.0009, 0.4987, 0.0699], ["Ge", 0.2521, 0.7466, 0.0679], ["Ge", 0.4877, 0.0136, 0.0696], ["Ge", 0.7528, 0.2464, 0.0673], ["Ge", 0.5067, 0.4983, 0.068], ["Ge", 0.7449, 0.748, 0.0699], ["Ge", 0.1305, 0.3737, 0.0367], ["Ge", 0.3383, 0.1028, 0.0319], ["Ge", 0.1325, 0.8734, 0.0319], ["Ge", 0.3798, 0.621, 0.0331], ["Ge", 0.6248, 0.3678, 0.0318], ["Ge", 0.8763, 0.1195, 0.0306], ["Ge", 0.6149, 0.882, 0.0399], ["Ge", 0.8633, 0.6108, 0.0367], ["Ge", 0.9995, 0.2638, 0.0012], ["Ge", 0.249, 0.893, 0.9807], ["Ge", 0.9722, 0.7554, 0.0078], ["Ge", 0.2771, 0.4697, 0.001], ["Ge", 0.4677, 0.2494, 0.0072], ["Ge", 0.7551, 0.9657, 0.0023], ["Ge", 0.4947, 0.7682, 0.0035], ["Ge", 0.7806, 0.4609, 0.9969], ["Nb", 0.8713, 0.4314, 0.9141], ["O", 0.2716, 0.4259, 0.7661], ["O", 0.5171, 0.5793, 0.8603], ["O", 0.1801, 0.7913, 0.8229], ["O", 0.0543, 0.0772, 0.8318], ["Nb", 0.7685, 0.0757, 0.4848], ["O", 0.4605, 0.0258, 0.907], ["O", 0.8887, 0.3568, 0.9837], ["Nb", 0.7457, 0.4591, 0.7643], ["O", 0.8559, 0.85, 0.9965], ["Nb", 0.7999, 0.1158, 0.7854], ["O", 0.8702, 0.0541, 0.8817], ["Nb", 0.7467, 0.1849, 0.8702], ["O", 0.21, 0.5135, 0.9646], ["O", 0.6253, 0.4507, 0.7991], ["O", 0.5499, 0.1445, 0.9822], ["O", 0.0771, 0.4896, 0.7184], ["O", 0.4049, 0.8654, 0.9797], ["O", 0.4992, 0.0096, 0.3913], ["O", 0.8707, 0.8777, 0.3599], ["Nb", 0.8847, 0.2422, 0.5525], ["O", 0.2067, 0.6852, 0.7516], ["Hf", 0.5505, 0.4268, 0.8405], ["Nb", 0.5356, 0.132, 0.9365], ["O", 0.9326, 0.4784, 0.6193], ["O", 0.6364, 0.0652, 0.4512], ["O", 0.5447, 0.2948, 0.9291], ["O", 0.7022, 0.2581, 0.4184], ["O", 0.6714, 0.4346, 0.7239], ["O", 0.2408, 0.2197, 0.8161], ["O", 0.4016, 0.8164, 0.8812], ["O", 0.8277, 0.2769, 0.9108], ["O", 0.9939, 0.6368, 0.8475], ["O", 0.1569, 0.4515, 0.5043], ["O", 0.1728, 0.9922, 0.7778], ["Nb", 0.3574, 0.0172, 0.7785], ["O", 0.9893, 0.6642, 0.9728], ["O", 0.9297, 0.4104, 0.8709], ["Nb", 0.387, 0.3673, 0.9261], ["O", 0.4494, 0.2243, 0.4265], ["O", 0.939, 0.5426, 0.3814], ["O", 0.7934, 0.5833, 0.8968], ["O", 0.9821, 0.8535, 0.8668], ["O", 0.8165, 0.1922, 0.8294], ["O", 0.9459, 0.3932, 0.4681], ["O", 0.9449, 0.1051, 0.7686], ["Nb", 0.6899, 0.6641, 0.941], ["O", 0.4007, 0.3607, 0.8217], ["O", 0.9106, 0.2393, 0.5995], ["O", 0.1444, 0.6608, 0.3588], ["O", 0.8313, 0.9401, 0.4836], ["Nb", 0.154, 0.5326, 0.7551], ["O", 0.6917, 0.0344, 0.7562], ["O", 0.3677, 0.9947, 0.8294], ["O", 0.8651, 0.4268, 0.6853], ["O", 0.0138, 0.6939, 0.9064], ["O", 0.855, 0.4912, 0.8126], ["Nb", 0.6936, 0.9036, 0.838], ["O", 0.394, 0.3678, 0.3573], ["O", 0.7354, 0.3099, 0.6476], ["O", 0.3451, 0.8535, 0.3601], ["O", 0.7995, 0.9655, 0.8077], ["Nb", 0.8672, 0.7244, 0.8797], ["O", 0.6128, 0.6989, 0.9803], ["O", 0.5724, 0.6898, 0.9145], ["O", 0.6473, 0.0594, 0.8545], ["O", 0.691, 0.962, 0.9621], ["O", 0.283, 0.1396, 0.8783], ["Nb", 0.9077, 0.3453, 0.6363], ["Nb", 0.7668, 0.5157, 0.3868], ["Hf", 0.1399, 0.7325, 0.869], ["O", 0.4797, 0.3053, 0.7465], ["Hf", 0.8984, 0.6665, 0.7996], ["O", 0.2186, 0.0063, 0.952], ["O", 0.9284, 0.9839, 0.9406], ["O", 0.2956, 0.4364, 0.4217], ["Nb", 0.277, 0.2948, 0.8559], ["O", 0.0831, 0.2605, 0.7411], ["O", 0.2261, 0.2286, 0.3839], ["Nb", 0.1143, 0.6312, 0.9434], ["O", 0.8044, 0.3712, 0.363], ["O", 0.0797, 0.1281, 0.9037], ["O", 0.4174, 0.3551, 0.8796], ["O", 0.5668, 0.85, 0.821], ["O", 0.0263, 0.2465, 0.5272], ["O", 0.7622, 0.4867, 0.4297], ["O", 0.2299, 0.6725, 0.9097], ["O", 0.186, 0.2535, 0.4593], ["O", 0.0043, 0.7853, 0.7777], ["Nb", 0.3715, 0.2915, 0.7778], ["Nb", 0.7314, 0.3172, 0.6924], ["O", 0.7503, 0.502, 0.9541], ["O", 0.6991, 0.2444, 0.7711], ["Nb", 0.9983, 0.4384, 0.8303], ["Nb", 0.9884, 0.3342, 0.7098], ["Nb", 0.1919, 0.162, 0.9352], ["O", 0.786, 0.6209, 0.7652], ["O", 0.8542, 0.2215, 0.708], ["Nb", 0.7923, 0.9606, 0.9235], ["O", 0.599, 0.494, 0.3747], ["O", 0.8208, 0.3752, 0.5462], ["Nb", 0.5758, 0.1462, 0.7457], ["Nb", 0.7934, 0.3317, 0.4541], ["O", 0.3423, 0.8569, 0.7745], ["O", 0.867, 0.1717, 0.4597], ["O", 0.4068, 0.5277, 0.9226], ["O", 0.6972, 0.3151, 0.4859], ["O", 0.685, 0.1059, 0.9151], ["O", 0.808, 0.7745, 0.9313], ["O", 0.0985, 0.222, 0.9687], ["Nb", 0.5844, 0.1415, 0.4139], ["O", 0.4734, 0.1486, 0.7908], ["O", 0.2306, 0.3242, 0.9138], ["O", 0.8851, 0.3941, 0.752], ["O", 0.7892, 0.1282, 0.5297], ["O", 0.4527, 0.0283, 0.7408], ["Nb", 0.0317, 0.017, 0.8707], ["Nb", 0.167, 0.8211, 0.7807], ["O", 0.3619, 0.188, 0.9433], ["O", 0.7511, 0.8579, 0.883], ["O", 0.188, 0.9173, 0.8795], ["Nb", 0.3491, 0.9775, 0.8728], ["Nb", 0.0798, 0.3345, 0.4899], ["O", 0.1889, 0.7612, 0.9654], ["Nb", 0.3992, 0.6503, 0.8857], ["O", 0.0226, 0.3051, 0.8074], ["O", 0.6405, 0.157, 0.3659], ["O", 0.01, 0.4749, 0.9317], ["O", 0.7396, 0.6803, 0.3771], ["O", 0.2849, 0.6258, 0.855], ["O", 0.1622, 0.4057, 0.8527], ["Hf", 0.104, 0.1683, 0.7827], ["O", 0.6556, 0.3205, 0.8651], ["O", 0.0567, 0.5495, 0.7918], ["O", 0.7967, 0.7395, 0.8352], ["O", 0.0379, 0.3001, 0.6673], ["O", 0.6143, 0.1948, 0.7039], ["Nb", 0.2898, 0.2871, 0.4246], ["O", 0.2765, 0.1671, 0.7596], ["O", 0.388, 0.3699, 0.9824]]}, "definitions": "The barrier for holes is the channel's valence edge less the insulator's, and that for electrons is the insulator's conduction edge less the channel's. By our own rule, the glass's valence edge passes over one filled level for every 20 anions, which in oxides usually puts it 0.2 to 0.7 eV under the highest, and with nitrogen can put it further. Its conduction edge passes over up to as many empty levels that are spread over fewer than ten atoms.", "run_times": ["r²SCAN and HSE06 on the channel's crystal in our DFT code (8 atoms): 44 s on 16 vCPUs (Intel Xeon).", "melt, quench and vibrations of the glass with PET-MAD, 6 runs (100 atoms): 1,700 to 2,120 s each on 4 vCPUs (AMD EPYC).", "r²SCAN relaxation of the glass in our DFT code, 6 runs (100 atoms): 446 to 1,122 s each on 16 vCPUs (AMD EPYC, Intel Xeon).", "levels of the glass in our DFT code, once with HSE06 and twice with dielectric-dependent PBE0, 6 runs (100 atoms): 338 to 763 s each on 16 vCPUs (AMD EPYC, Intel Xeon).", "melt and quench of the insulator on the channel with PET-MAD, 10 runs (228 atoms): 1,002 to 1,416 s each on 16 vCPUs (AMD EPYC).", "r²SCAN relaxation of the stack in our DFT code, 10 runs (228 atoms): 453 to 1,365 s each on 16 vCPUs (AMD EPYC, Intel Xeon)."]}